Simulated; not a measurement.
{"formula": "NiIrSi2", "space_group": "Pmm2", "property": "Bader charges", "method": {"name": "r²SCAN, with Bader's analysis of the density", "program": "our DFT code", "known_error": "In our tests on over 100 crystals, our DFT code's and VASP's mean charges of an element differed by 0.01 e in the median, and by about 0.3 e at most, in perchlorates, where our DFT code's match a calculation with all the electrons."}, "notes": ["Sites are numbered by element in the order of the structure's list, and are given only where an element's atoms differ by 0.05 e or more.", "A Bader charge is not an oxidation state: in a salt it's usually smaller, and in an alloy it also counts how the atoms share the space.", "Our own script averages the atoms' charges, and gives any maximum of the density on a bond between two like atoms of a non-metal or metalloid to those atoms.", "Electrons between the atoms, as in an electride, count as an atom's unless the density has a maximum there.", "The values leave out spin–orbit coupling."], "structure": {"cell": {"a": 2.908, "b": 3.475, "c": 4.936}, "sites": [["Ni", "1a", 0, 0, 0], ["Ir", "1d", 0.5, 0.5, 0.3469], ["Si", "1a", 0, 0, 0.5357], ["Si", "1d", 0.5, 0.5, 0.848]], "relaxed_in": "r²SCAN", "starting_structure": "a calculated one from the Alexandria database"}, "values": {"mean_charges_e": {"Ni": -0.4, "Ir": -1.51, "Si": 0.95}, "charges_of_unlike_sites_e": {"Si1": 1.19, "Si2": 0.72}, "mean_basin_volumes_Å3": {"Ni": 11.7, "Ir": 18.9, "Si": 9.6}}, "ground_state": {"method": "r²SCAN", "program": "our DFT code", "energy_above_hull_meV_per_atom": 140, "magnetic_order": "none"}, "notes_on_the_results": {"notes": ["The remaining notes are on the crystal's structure and ground state.", "Another structure of this formula, one from our own calculations in space group Pmn2_1, lies 140 meV per atom below the crystal."]}, "run_times": {"this_property": ["Our DFT code, r²SCAN single point with Bader charges (4 atoms, 4,160 k-points): 43 s on 4 vCPUs (Intel Xeon)."]}}